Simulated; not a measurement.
{"formula": "Sc3Ti5N8", "space_group": "R-3m", "property": "surface energy and work function", "of": {"face": "(0 0 0 1)", "terminations": ["Sc3Ti, with 4 N at 1.30 Å beneath it as cut", "4 N, with 4 Ti at 1.20 Å beneath it as cut"]}, "method": {"name": "r²SCAN on a slab", "program": "dft", "known_error": "In our r²SCAN tests, work functions were 0.2 eV too low on average and up to 0.7 (37 faces of 16 crystals), and five elements' mean surface energies within 21% of measurement; compounds' are untested."}, "notes": ["The surface stress is rough: in our test on one face of a metal, it went from 0.8 to 1.9 N/m with the mesh and the thickness.", "The cut breaks 27.9 Sc–N (2.20 Å), 27.9 Sc–Ti (3.06 Å), 9.3 Ti–N (2.16 Å) and 9.3 Ti–Ti (3.06 Å) bonds per nm², for the two new faces together.", "The slab's two sides differ, so its energy and stress are their means, and any pair of numbers is in the order of the terminations.", "The slab is bare and stoichiometric. A learned potential (PET-OMat) chose its cut and starting positions, from which r²SCAN relaxed it, with its middle held. A reconstruction may have been missed, and no other thickness was tried."], "values": {"mean_surface_energy_J_per_m2": 3.59, "work_function_eV": [4.46, 7.1], "mean_tensile_surface_stress_averaged_over_directions_N_per_m": -2.1, "outer_atoms_move_out_from_slab_middle_A": [{"Sc": -0.01, "Ti": -0.27}, {"N": -0.23}]}, "structure": {"cell": {"a": 6.103, "c": 15.004}, "sites": [["Sc", "9d", 0.5, 0, 0.5], ["Ti", "3a", 0, 0, 0], ["Ti", "3b", 0, 0, 0.5], ["Ti", "9e", 0.5, 0, 0], ["N", "6c", 0, 0, 0.2547], ["N", "18h", 0.1638, 0.8362, 0.5862]], "relaxed_in": "r²SCAN", "starting_structure": "a calculated one from the Alexandria database", "slab": {"atoms": 48, "thickness_A": 15.0, "surface_cell": {"a": 6.1, "b": 6.1, "gamma": 120.0}}}, "ground_state": {"method": "r²SCAN", "program": "dft", "energy_above_hull_meV_per_atom": 8, "magnetic_order": "none"}, "notes_on_the_results": {"notes": ["Another cut of this face gives 3.53 J/m², as the mean of its two sides."]}, "run_times": {"this_property": ["The learned potential PET-OMat, first guess at the structure, which DFT may not use (16 atoms): 8 s on 4 vCPUs (Intel Xeon).", "The learned potential PET-OMat, screening and relaxations of candidate slabs, 3 runs (at most 112 atoms): from 52 s (1 face) to 2.4 min (13 faces) on 16 vCPUs (AMD EPYC), summing to 4.2 min.", "r²SCAN relaxation in a fixed cell (48 atoms, 36 k-points, cell with vacuum, 6 steps): 55 s on 16 vCPUs (AMD EPYC).", "r²SCAN single point, 2 runs: 1.8 min (16 atoms, 1,215 k-points) and 3.1 min (48 atoms, 81 k-points, cell with vacuum) on 4 vCPUs (Intel Xeon 6975P-C).", "r²SCAN relaxation in a fixed cell, 3 runs (48 atoms, 36 k-points, cell with vacuum): from 37 s (7 steps) to 1.8 min (5 steps) on 16 vCPUs (AMD EPYC), summing to 3.5 min.", "r²SCAN single point, 5 runs: from 20 s (16 atoms, 1,053 k-points) to 2.4 min (48 atoms, 81 k-points, cell with vacuum) on 16 vCPUs (AMD EPYC), summing to 5.1 min.", "Together these used 4.0 vCPU-hours.", "These runs were for 4 cuts of its faces together."]}}